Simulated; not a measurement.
{"material": "amorphous Hf₄₀Zr₂₆Al₁₈Ta₁₆ oxide", "family": "amorphous high-κ oxides", "design": {"base": "Hf", "second": "Ta", "second_percent": 16, "third": "Al", "third_percent": 18, "fourth": "Zr", "fourth_percent": 26, "nitrogen": 0}, "nominal_atomic_percent": {"Al": 6.02, "Hf": 13.38, "O": 66.56, "Ta": 5.35, "Zr": 8.7}, "method": "The learned potential PET-MAD-S 1.6 cooled 6 melts of about 101 atoms (starting temperature 4100 to 4500 K) at 91 to 98 K/ps, with its pressure corrected to DFT's, to 45% of their starting temperature, and then to 300 K in a few ps. r²SCAN+rVV10 then relaxed each glass's atoms and volume at 0 K. Springs kept the hot anions from pairing. So fast a quench leaves more disorder than a real glass has, and the composition may really crystallise or unmix. VASP then calculated the cells in r²SCAN+rVV10 at one k-point, without spin. A cell counts as relaxed if no force is over 0.15 eV/Å. A learned potential proposes how the ions follow a strain or a field, and directions in which it slides are pinned. That can leave one cell's modulus a fifth too high. The moduli are Voigt's averages, an upper bound. Neighbours are counted within 1.32 times the cation's usual distance to its three nearest anions, and their means are over the cations. The mean bond length averages each kind of bond's median. The formation energy is from the elements' crystals and molecules, whose runs had their own cutoff and k-meshes, with no correction. The electrons' responses are plain r²SCAN's. The spectrum is of independent electrons on a finer mesh, with the empty bands raised by HSE06's shift. Tauc's line is fitted where α is 30,000 to 200,000 per cm, and no gap is given where it ends well below the cells' lowest transitions. The index is at 633 nm, from ε∞ in a finite field, with that spectrum's dispersion.", "check_against_measurements": {"summary": "Against measurements on dense films and bulk glasses of oxides and oxynitrides, this method's mean error, and its root-mean-square error in a change, were: density 1% low and 5% (45 cases); Young's modulus 18% low and 21% (29 cases); index 1% high and 3% (34 cases); dielectric constant κ 3% low and 37% (76 cases); Tauc gap 13% low and 23% (31 cases, and 1 with no value). Over amorphous materials of all sorts, they were 1% high and 2% for 50 bond lengths, and 1% high and 13% for 53 coordination numbers. No formation energy or thermal conductivity was compared.", "properties": {"density": {"bar": "met", "least_change_taken_as_resolved": "12%"}, "Young's modulus": {"bar": "missed, with an error in a change of 21% (23% among films), against a bar of 11% and 64% for predicting no change", "least_change_taken_as_resolved": "26%"}, "refractive index": {"bar": "missed, with an error in a change of 4.1% among films, against a bar of 3.5% and 19% for predicting no change", "least_change_taken_as_resolved": "7%"}, "dielectric constant κ": {"bar": "missed, with an error in a change of 37% (45% among films), against a bar of 15% and 90% for predicting no change", "least_change_taken_as_resolved": "57%"}, "Tauc gap": {"bar": "missed, with an error in a change of 23%, against a bar of 9% and 39% for predicting no change", "least_change_taken_as_resolved": "26%"}, "mean bond length": {"bar": "missed, with an error in a change of 2.7% among films, against a bar of 2% and 22% for predicting no change", "least_change_taken_as_resolved": "4%"}, "mean coordination number": {"bar": "missed, with an error in a change of 13% (15% among films), against a bar of 10% and 69% for predicting no change", "least_change_taken_as_resolved": "17%"}}}, "density_g_per_cm3": {"mean": 7.473, "standard_error": 0.112, "cells": 6}, "youngs_modulus_gpa": {"mean": 144.949, "standard_error": 2.213, "cells": 6}, "refractive_index": {"mean": 2.098, "standard_error": 0.017, "cells": 4}, "static_dielectric_constant": {"mean": 18.903, "standard_error": 0.966, "cells": 4}, "tauc_gap_ev": {"mean": 4.912, "standard_error": 0.055, "cells": 4}, "mean_coordination": {"mean": 6.193, "standard_error": 0.047, "cells": 6}, "mean_bond_length_angstrom": {"mean": 2.063, "standard_error": 0.004, "cells": 6}, "formation_energy_ev_per_atom": {"mean": -3.498, "standard_error": 0.005, "cells": 6}, "reuss_lower_bound_on_youngs_modulus_gpa": 135.792, "neighbours": {"Al": {"O": {"number": 4.944, "median_distance_angstrom": 1.839}}, "Hf": {"O": {"number": 6.556, "median_distance_angstrom": 2.113}}, "O": {"Al": {"number": 0.443, "median_distance_angstrom": 1.839}, "Hf": {"number": 1.321, "median_distance_angstrom": 2.113}, "Ta": {"number": 0.483, "median_distance_angstrom": 1.988}, "Zr": {"number": 0.866, "median_distance_angstrom": 2.142}}, "Ta": {"O": {"number": 6.062, "median_distance_angstrom": 1.988}}, "Zr": {"O": {"number": 6.566, "median_distance_angstrom": 2.142}}}, "spectrum": {"note": "Near and below the gap it includes the defect states that so fast a quench leaves.", "photon_energy_ev": [3.9, 4.4, 4.9, 5.4, 5.9, 6.4, 6.9, 7.4, 7.9], "epsilon_2": [0.0, 0.0, 0.051, 0.326, 1.146, 2.344, 3.606, 4.455, 4.781]}, "notes_on_the_results": {"remarks": ["HSE06's highest filled and lowest empty levels at Γ, which may be a defect's, lie 4.91, 4.64, 4.62, 4.66 eV apart in the cells. It puts the six levels on each side of the gap 1.12 eV further apart, on average, than r²SCAN does.", "Tauc's line is fitted to the cells' mean r²SCAN spectrum of independent electrons, raised by that much, where α is 30,000 to 200,000 cm⁻¹. α first reaches 10,000 cm⁻¹ at 5.10 eV and 100,000 cm⁻¹ at 5.80 eV.", "The cells' own indices are 2.094, 2.050, 2.123, 2.125, and those cells' mean density is 7.486 g/cm³."]}, "run_times": ["melt and quench on the learned potential PET-MAD-S 1.6 (with VASP's single points, to correct its pressure), 6 runs (99 to 104 atoms): 4,705 to 6,306 s each on 4 vCPUs (AMD EPYC).", "r²SCAN+rVV10 relaxation in VASP, 6 runs (99 to 104 atoms): 306 to 815 s each on 16 vCPUs (AMD EPYC, Intel Xeon).", "r²SCAN response to a field in VASP, 4 runs (99 to 104 atoms): 1,422 to 2,282 s each on 16 vCPUs (AMD EPYC, Intel Xeon).", "r²SCAN+rVV10 force constants in VASP, 4 runs (99 to 104 atoms): 561 to 750 s each on 16 vCPUs (AMD EPYC, Intel Xeon).", "r²SCAN+rVV10 elastic constants in VASP, 6 runs (99 to 104 atoms): 919 to 1,283 s each on 16 vCPUs (AMD EPYC, Intel Xeon).", "HSE06 levels in VASP, 4 runs (99 to 104 atoms): 131 to 288 s each on 16 vCPUs (AMD EPYC).", "r²SCAN optical spectrum in VASP, 4 runs (99 to 104 atoms): 530 to 1,411 s each on 16 vCPUs (AMD EPYC, Intel Xeon).", "r²SCAN response to a field in VASP (again, by damped steps, as the Born charges had missed their sum rule) (104 atoms): 3,572 s on 16 vCPUs (AMD EPYC)."]}